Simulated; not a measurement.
{"material": "monolayer SnS on Ni(110)", "family": "contacts to monolayer semiconductors", "design": {"channel": "SnS", "contact": "Ni", "face": "(110)"}, "system": "monolayer SnS on Ni(110)", "channel": "SnS", "contact": "Ni", "contact_structure": "fcc", "contact_face": "(110)", "method": "One unstrained sheet on a slab of the contact, relaxed in r²SCAN+rVV10 by our DFT code, with 0.1 eV of Gaussian smearing, from a structure that the learned potential PET-MAD had chosen and relaxed. The free sheet's HSE06 band edges, with spin–orbit shifts from r²SCAN in VASP, are placed by the electrostatic potential at the sheet's innermost atoms. The values are the cells' weighted mean.", "check_against_measurements": {"summary": "Against published spectra of 18 monolayers on clean conductors (such as those of Bruix et al.), hole barriers were 0.20 eV off (root mean square, and 0.64 at worst), and the change from one channel to another 0.13 eV off, while three monolayer transistors' electron barriers (Xing et al. and Liu et al.) were 0.16 to 0.63 eV under the calculated ones. The change from one contact to another is much less sure: in those spectra it was 0.23 eV off, no better than predicting no change (0.20), and in devices, mostly of thicker flakes that were calculated as one sheet, it was 0.34 eV off against 0.42, a gain that rests on one laboratory's series, with only 5 of 14 large calculated changes measured at half their size or more. One more measured contact gave no result, as its relaxation didn't settle. A later comparison, with one spectrum each of MoSSe, WSSe, PtTe₂, phosphorene, arsenene and PbI₂ (such as that of Sakano et al.), was worse: their hole barriers were 0.38 eV off (0.73 for phosphorene), and a change of channel 0.41 eV, against 0.73 for predicting none. Beyond those, only the dichalcogenides of Mo and W, PtSe₂, InSe and GaSe were compared. The other properties, the metallic compounds and most of the other contacts weren't.", "properties": {"electron barrier": {"bar": "missed, with an error of 0.23 eV in a change of contact in spectra, against 0.20 for predicting no change, though it met the bar in devices and, over all the spectra, for a change of channel", "least_change_taken_as_resolved": "0.45 eV"}, "hole barrier": {"bar": "missed, with an error of 0.23 eV in a change of contact in spectra, against 0.20 for predicting no change, though it met the bar in devices and, over all the spectra, for a change of channel", "least_change_taken_as_resolved": "0.45 eV"}}, "failed": {"a barrier's change between two contacts, against spectra": "an error in a change of 0.23 eV, against a bar of 0.40 and 0.20 for predicting no change, though it beat that against devices"}}, "limits": "This is an ideal, clean and static contact to an undoped sheet, unlike a metal that is evaporated straight onto one. The free sheet's edges are moved rigidly, which leaves out the contact's screening of the gap and the mixing of their states. Barriers read from transistors can be far lower. Only pure Fe, Co and Ni have spin, and no charge density wave is looked for, though a contact's free top layer can relax into one. The sheet can shift one thin slab's work function by up to about 0.3 eV.", "caution": "Some of these results are doubtful; see the notes after them.", "definitions": "The electron barrier is the sheet's conduction edge less the Fermi level, and the hole barrier the Fermi level less its valence edge. The spacing is between the two facing planes of atoms. The work of separation parts the two without letting either relax.", "free_sheet": {"structure": "puckered", "lattice_A": [3.959, 4.351], "ionisation_energy_eV": 5.134, "electron_affinity_eV": 2.996}, "values": {"electron_barrier_eV": 0.67, "hole_barrier_eV": 1.468, "work_function_of_slab_underside_eV": 4.393, "vacuum_level_change_on_adding_sheet_eV": -0.528, "rigid_work_of_separation_J_per_m2": 3.004, "spacing_between_outer_planes_A": 1.405}, "cells": [{"contact_thickness": "7 planes", "contact_strains": [0.0249, -0.0107], "area_A2": 51.68, "weight": 0.5, "values": {"electron_barrier_eV": 0.646, "hole_barrier_eV": 1.491, "work_function_of_slab_underside_eV": 4.361, "vacuum_level_change_on_adding_sheet_eV": -0.498, "rigid_work_of_separation_J_per_m2": 3.031, "spacing_between_outer_planes_A": 1.413}, "largest_force_eV_per_A": 0.01, "structure_from_learned_potential": {"cell_A": [[0.0, 4.351, 0.0], [-11.878, 0.0, 0.0], [0.0, 0.0, 26.151]], "symbols": ["Sn", "Sn", "S", "S", "Sn", "Sn", "S", "S", "Sn", "Sn", "S", "S", "Ni", "Ni", "Ni", "Ni", "Ni", "Ni", "Ni", "Ni", "Ni", "Ni", "Ni", "Ni", "Ni", "Ni", "Ni", "Ni", "Ni", "Ni", "Ni", "Ni", "Ni", "Ni", "Ni", "Ni", "Ni", "Ni", "Ni", "Ni", "Ni", "Ni", "Ni", "Ni", "Ni", "Ni", "Ni", "Ni", "Ni", "Ni", "Ni", "Ni", "Ni", "Ni"], "positions_A": [[-9.174, 0.227, 15.21], [-6.869, 1.544, 18.3], [-8.81, -0.162, 17.898], [-6.585, 1.85, 15.7], [-4.484, -0.755, 15.598], [-2.992, 1.639, 18.816], [-4.815, -0.18, 18.112], [-2.636, 1.811, 16.118], [-0.778, -0.151, 16.314], [1.302, 1.326, 19.151], [-0.991, -0.131, 18.89], [0.668, 2.069, 16.82], [-1.902, 2.934, 14.266], [0.196, 0.064, 14.089], [-3.857, 1.411, 14.262], [-7.913, 2.707, 14.224], [-6.142, 0.289, 14.211], [-10.434, 2.298, 14.83], [-1.928, 0.719, 12.985], [-11.882, 2.193, 12.941], [-3.945, 3.647, 13.006], [-7.982, 0.703, 12.89], [-5.912, 2.267, 12.937], [-9.865, 3.552, 12.891], [-1.98, 2.9, 11.756], [0.0, 4.351, 11.756], [-3.959, 1.45, 11.756], [-7.919, 2.9, 11.756], [-5.939, 0.0, 11.756], [-9.898, 1.45, 11.756], [-1.98, 0.725, 10.532], [-11.878, 2.175, 10.532], [-3.959, 3.626, 10.532], [-7.919, 0.725, 10.532], [-5.939, 2.175, 10.532], [-9.898, 3.626, 10.532], [-1.98, 2.9, 9.329], [-11.878, 0.0, 9.329], [-3.959, 1.45, 9.329], [-7.919, 2.9, 9.329], [-5.939, 0.0, 9.329], [-9.898, 1.45, 9.329], [-1.98, 0.725, 8.071], [0.0, 2.175, 8.071], [-3.959, 3.626, 8.071], [-7.919, 0.725, 8.071], [-5.939, 2.175, 8.071], [-9.898, 3.626, 8.071], [-1.98, 2.9, 7.0], [-11.878, 0.0, 7.0], [-3.959, 1.45, 7.0], [-7.919, 2.9, 7.0], [-5.939, 0.0, 7.0], [-9.898, 1.45, 7.0]]}, "structure_after_dft": {"cell_A": [[0.0, 4.351, 0.0], [-11.878, 0.0, 0.0], [0.0, 0.0, 26.151]], "symbols": ["Sn", "Sn", "S", "S", "Sn", "Sn", "S", "S", "Sn", "Sn", "S", "S", "Ni", "Ni", "Ni", "Ni", "Ni", "Ni", "Ni", "Ni", "Ni", "Ni", "Ni", "Ni", "Ni", "Ni", "Ni", "Ni", "Ni", "Ni", "Ni", "Ni", "Ni", "Ni", "Ni", "Ni", "Ni", "Ni", "Ni", "Ni", "Ni", "Ni", "Ni", "Ni", "Ni", "Ni", "Ni", "Ni", "Ni", "Ni", "Ni", "Ni", "Ni", "Ni"], "positions_A": [[-9.189, 0.277, 15.198], [-6.935, 1.546, 18.375], [-8.855, -0.146, 17.877], [-6.599, 1.884, 15.785], [-4.557, -0.764, 15.684], [-3.041, 1.651, 18.938], [-4.864, -0.146, 18.206], [-2.729, 1.86, 16.172], [-0.825, -0.072, 16.344], [1.256, 1.301, 19.174], [-1.057, -0.105, 18.955], [0.598, 2.127, 16.87], [-1.922, 2.905, 14.25], [0.151, 0.049, 14.094], [-3.872, 1.405, 14.234], [-7.931, 2.706, 14.257], [-6.15, 0.327, 14.263], [-10.483, 2.342, 14.879], [-1.936, 0.719, 12.967], [-11.888, 2.195, 12.935], [-3.956, 3.641, 13.01], [-7.959, 0.703, 12.873], [-5.933, 2.258, 12.926], [-9.88, 3.561, 12.901], [-1.98, 2.9, 11.759], [0.0, 4.351, 11.759], [-3.959, 1.45, 11.759], [-7.919, 2.9, 11.759], [-5.939, 0.0, 11.759], [-9.898, 1.45, 11.759], [-1.98, 0.725, 10.523], [-11.878, 2.175, 10.523], [-3.959, 3.626, 10.523], [-7.919, 0.725, 10.523], [-5.939, 2.175, 10.523], [-9.898, 3.626, 10.523], [-1.98, 2.9, 9.304], [-11.878, 0.0, 9.304], [-3.959, 1.45, 9.304], [-7.919, 2.9, 9.304], [-5.939, 0.0, 9.304], [-9.898, 1.45, 9.304], [-1.98, 0.725, 8.062], [0.0, 2.175, 8.062], [-3.959, 3.626, 8.062], [-7.919, 0.725, 8.062], [-5.939, 2.175, 8.062], [-9.898, 3.626, 8.062], [-1.98, 2.9, 6.964], [-11.878, 0.0, 6.964], [-3.959, 1.45, 6.964], [-7.919, 2.9, 6.964], [-5.939, 0.0, 6.964], [-9.898, 1.45, 6.964]]}}, {"contact_thickness": "8 planes", "contact_strains": [0.0249, -0.0107], "area_A2": 51.68, "weight": 0.5, "values": {"electron_barrier_eV": 0.693, "hole_barrier_eV": 1.445, "work_function_of_slab_underside_eV": 4.425, "vacuum_level_change_on_adding_sheet_eV": -0.558, "rigid_work_of_separation_J_per_m2": 2.976, "spacing_between_outer_planes_A": 1.397}, "largest_force_eV_per_A": 0.025, "structure_from_learned_potential": {"cell_A": [[0.0, 4.351, 0.0], [-11.878, 0.0, 0.0], [0.0, 0.0, 27.374]], "symbols": ["Sn", "Sn", "S", "S", "Sn", "Sn", "S", "S", "Sn", "Sn", "S", "S", "Ni", "Ni", "Ni", "Ni", "Ni", "Ni", "Ni", "Ni", "Ni", "Ni", "Ni", "Ni", "Ni", "Ni", "Ni", "Ni", "Ni", "Ni", "Ni", "Ni", "Ni", "Ni", "Ni", "Ni", "Ni", "Ni", "Ni", "Ni", "Ni", "Ni", "Ni", "Ni", "Ni", "Ni", "Ni", "Ni", "Ni", "Ni", "Ni", "Ni", "Ni", "Ni", "Ni", "Ni", "Ni", "Ni", "Ni", "Ni"], "positions_A": [[-8.659, -0.246, 16.431], [-7.288, 1.644, 20.374], [-9.102, 0.192, 19.139], [-6.676, 2.459, 18.067], [-5.201, 0.29, 17.527], [-2.975, 2.242, 19.981], [-4.931, 0.347, 20.07], [-3.367, 2.653, 17.325], [-1.496, 0.771, 16.752], [0.974, 2.098, 19.513], [-1.178, 0.387, 19.232], [0.674, 2.478, 16.914], [-2.072, 2.931, 15.477], [0.212, -0.293, 15.432], [-4.017, 1.438, 15.499], [-7.377, 2.016, 16.068], [-6.128, -0.066, 15.3], [-9.899, 1.632, 15.419], [-1.995, 0.699, 14.201], [-11.905, 2.089, 14.149], [-4.01, 3.639, 14.199], [-7.949, 0.794, 14.106], [-5.931, 2.157, 14.16], [-9.833, 3.646, 14.097], [-1.98, 2.9, 12.972], [0.0, 4.351, 12.972], [-3.959, 1.45, 12.972], [-7.919, 2.9, 12.972], [-5.939, 0.0, 12.972], [-9.898, 1.45, 12.972], [-1.98, 0.725, 11.735], [-11.878, 2.175, 11.735], [-3.959, 3.626, 11.735], [-7.919, 0.725, 11.735], [-5.939, 2.175, 11.735], [-9.898, 3.626, 11.735], [-1.98, 2.9, 10.535], [-11.878, 0.0, 10.535], [-3.959, 1.45, 10.535], [-7.919, 2.9, 10.535], [-5.939, 0.0, 10.535], [-9.898, 1.45, 10.535], [-1.98, 0.725, 9.328], [0.0, 2.175, 9.328], [-3.959, 3.626, 9.328], [-7.919, 0.725, 9.328], [-5.939, 2.175, 9.328], [-9.898, 3.626, 9.328], [-1.98, 2.9, 8.07], [-11.878, 0.0, 8.07], [-3.959, 1.45, 8.07], [-7.919, 2.9, 8.07], [-5.939, 0.0, 8.07], [-9.898, 1.45, 8.07], [-1.98, 0.725, 7.0], [-11.878, 2.175, 7.0], [-3.959, 3.626, 7.0], [-7.919, 0.725, 7.0], [-5.939, 2.175, 7.0], [-9.898, 3.626, 7.0]]}, "structure_after_dft": {"cell_A": [[0.0, 4.351, 0.0], [-11.878, 0.0, 0.0], [0.0, 0.0, 27.374]], "symbols": ["Sn", "Sn", "S", "S", "Sn", "Sn", "S", "S", "Sn", "Sn", "S", "S", "Ni", "Ni", "Ni", "Ni", "Ni", "Ni", "Ni", "Ni", "Ni", "Ni", "Ni", "Ni", "Ni", "Ni", "Ni", "Ni", "Ni", "Ni", "Ni", "Ni", "Ni", "Ni", "Ni", "Ni", "Ni", "Ni", "Ni", "Ni", "Ni", "Ni", "Ni", "Ni", "Ni", "Ni", "Ni", "Ni", "Ni", "Ni", "Ni", "Ni", "Ni", "Ni", "Ni", "Ni", "Ni", "Ni", "Ni", "Ni"], "positions_A": [[-8.652, -0.28, 16.439], [-7.242, 1.62, 20.413], [-9.046, 0.173, 19.202], [-6.618, 2.434, 18.097], [-5.157, 0.231, 17.572], [-2.92, 2.169, 20.101], [-4.889, 0.318, 20.135], [-3.281, 2.606, 17.394], [-1.408, 0.831, 16.827], [1.015, 2.036, 19.629], [-1.128, 0.346, 19.326], [0.723, 2.491, 17.017], [-2.066, 2.96, 15.465], [0.207, -0.304, 15.468], [-4.003, 1.459, 15.487], [-7.357, 1.988, 16.114], [-6.086, -0.047, 15.31], [-9.895, 1.622, 15.452], [-1.981, 0.712, 14.221], [-11.882, 2.099, 14.152], [-4.009, 3.632, 14.192], [-7.937, 0.789, 14.124], [-5.932, 2.156, 14.165], [-9.851, 3.641, 14.099], [-1.98, 2.9, 12.976], [0.0, 4.351, 12.976], [-3.959, 1.45, 12.976], [-7.919, 2.9, 12.976], [-5.939, 0.0, 12.976], [-9.898, 1.45, 12.976], [-1.98, 0.725, 11.732], [-11.878, 2.175, 11.732], [-3.959, 3.626, 11.732], [-7.919, 0.725, 11.732], [-5.939, 2.175, 11.732], [-9.898, 3.626, 11.732], [-1.98, 2.9, 10.526], [-11.878, 0.0, 10.526], [-3.959, 1.45, 10.526], [-7.919, 2.9, 10.526], [-5.939, 0.0, 10.526], [-9.898, 1.45, 10.526], [-1.98, 0.725, 9.296], [0.0, 2.175, 9.296], [-3.959, 3.626, 9.296], [-7.919, 0.725, 9.296], [-5.939, 2.175, 9.296], [-9.898, 3.626, 9.296], [-1.98, 2.9, 8.051], [-11.878, 0.0, 8.051], [-3.959, 1.45, 8.051], [-7.919, 2.9, 8.051], [-5.939, 0.0, 8.051], [-9.898, 1.45, 8.051], [-1.98, 0.725, 6.954], [-11.878, 2.175, 6.954], [-3.959, 3.626, 6.954], [-7.919, 0.725, 6.954], [-5.939, 2.175, 6.954], [-9.898, 3.626, 6.954]]}}], "notes_on_the_results": {"notes": ["in the first cell, the contact's top atoms have rearranged, by up to 1.03 Å over the learned potential's relaxation and DFT's, while the slab's underside was held flat, so the barriers and the step in the vacuum level include any change that this makes in the contact", "in the first cell, the atoms of the sheet's lowest plane lie from 0.87 to 2.01 Å over the contact's top plane, and the barriers are means over places that differ by up to 0.30 eV", "in the second cell, the contact's top atoms have rearranged, by up to 1.05 Å over the learned potential's relaxation and DFT's, while the slab's underside was held flat, so the barriers and the step in the vacuum level include any change that this makes in the contact", "in the second cell, the atoms of the sheet's lowest plane lie from 0.89 to 2.02 Å over the contact's top plane, and the barriers are means over places that differ by up to 0.31 eV", "a bond in the sheet has changed by over 10%, so the barriers only say where the free sheet's edges would lie"]}, "run_times": ["starting structure from the learned potential PET-MAD, 2 runs (54 to 60 atoms): 59 to 98 s each on 16 vCPUs (AMD EPYC, Intel Xeon).", "r²SCAN+rVV10 relaxation in our DFT code, 2 runs (54 to 60 atoms): 660 to 1,036 s each on 60 vCPUs (AMD EPYC, Intel Xeon).", "r²SCAN+rVV10 single point in our DFT code, 2 runs (54 to 60 atoms): 1,132 to 1,266 s each on 60 vCPUs (AMD EPYC, Intel Xeon).", "r²SCAN+rVV10 single points on the whole and its two parts in our DFT code, 2 runs (54 to 60 atoms): 2,252 to 2,603 s each on 60 vCPUs (Intel Xeon)."]}